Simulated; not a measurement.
{"formula": "Cu2HgSnSe2S2", "space_group": "C2", "property": "core-level shift in X-ray photoemission", "of": {"line": "Se 3d", "reference": "2H-NbSe₂, in space group 194"}, "method": {"name": "r²SCAN without spin–orbit coupling, with a core electron taken out of one atom in a supercell of 48 atoms, and the valence electrons relaxed (ΔSCF). Our own script subtracts the reference crystal's result", "program": "VASP 6.6.1", "known_error": "In our tests on 43 lines of metals it missed the measured shifts by 0.3 eV on average, and Pd's and Pt's in intermetallics were about 0.6 too high."}, "notes": ["A positive shift is a higher binding energy than the reference's. The initial-state part is from the level's depth in the ground state, and the screening part is positive where the hole is screened less well than in the reference. Satellites, vibrations and surfaces are left out.", "The level's depth is from the crystal's own cell, and the screening part from two runs of the supercell with the same settings, with the hole and without. There the hole's atom is a species of its own, and the others may have softer PAW files.", "The reference was calculated at its measured structure.", "The remaining notes are on the crystal's structure and ground state.", "r²SCAN puts Cu's and Ag's filled d levels too high, so such a compound's gap is typically 0.6 to 1.1 eV too narrow, and can close."], "caution": "Some of these results are doubtful; see the notes after them.", "structure": {"cell": {"a": 12.547, "b": 5.716, "c": 5.73, "beta": 116.69}, "sites": [["Cu", "4c", 0.2502, 0, 0.2793], ["Hg", "2a", 0, 0.4961, 0], ["Sn", "2b", 0, 0.0124, 0.5], ["Se", "4c", 0.1445, 0.7621, 0.8853], ["S", "4c", 0.1389, 0.2444, 0.3974]], "relaxed_in": "r²SCAN", "starting_structure": "a calculated one from the Open Quantum Materials Database"}, "values": {"binding_energy_from_the_fermi_level_eV": 54.11, "binding_energy_shift_eV": 1.01, "initial_state_part_eV": 0.89, "screening_part_eV": 0.12, "counted_from": "the Fermi level", "reference_counted_from": "the Fermi level"}, "ground_state": {"method": "r²SCAN", "program": "our DFT code", "energy_above_hull_meV_per_atom": 20, "magnetic_order": "none"}, "notes_on_the_results": {"notes": ["The crystal has too few states at the Fermi level to take the hole's electron, so the supercell is left charged, with no correction for that. The energies may be too low by 0.1 to 0.3 eV."]}, "run_times": {"this_property": ["VASP, r²SCAN ground state with its core levels, 2 runs: 56 s (6 atoms, 784 k-points) and 4.2 min (8 atoms, 560 k-points) on 16 vCPUs (AMD EPYC).", "VASP, r²SCAN ΔSCF core-level binding energy from a ground state and a core-hole run, 3 runs (3×3×3 k-mesh): from 11 min (54 atoms) to 17 min (48 atoms) on 16 vCPUs (AMD EPYC), summing to 40 min.", "Together these used 12 vCPU-hours.", "Its runs, timed or not, include those on its reference."]}}